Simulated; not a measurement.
{"formula": "Cs4KPu3O12", "space_group": "I4/m", "property": "Bader charges", "method": {"name": "r²SCAN+U (U = 1 eV on Pu), with Bader's analysis of the density", "program": "our DFT code", "known_error": "In our tests on over 100 crystals, our DFT code's and VASP's mean charges of an element differed by 0.01 e in the median, and by about 0.3 e at most, in perchlorates, where our DFT code's match a calculation with all the electrons."}, "notes": ["Sites are numbered by element in the order of the structure's list, and are given only where an element's atoms differ by 0.05 e or more.", "A Bader charge is not an oxidation state: in a salt it's usually smaller, and in an alloy it also counts how the atoms share the space.", "Our own script averages the atoms' charges, and gives any maximum of the density on a bond between two like atoms of a non-metal or metalloid to those atoms.", "The values leave out spin–orbit coupling.", "The remaining notes are on the crystal's structure and ground state.", "With spin–orbit coupling a gap in r²SCAN+U is usually too narrow, so it needn't be nearer the real one than the gap without.", "r²SCAN+U can choose the wrong magnetic order, or give one to a crystal that really has none.", "With a U, an order of the f orbitals can distort a crystal far more than it really does."], "caution": "The crystal's structure or ground state is in some doubt; see the notes after the results.", "values": {"mean_charges_e": {"Cs": 0.86, "K": 0.87, "Pu": 2.71, "O": -1.04}, "charges_of_unlike_sites_e": {"Pu1": 2.75, "Pu2": 2.69, "O1": -1.15, "O2": -0.95, "O3": -0.95, "O4": -1.11}, "mean_basin_volumes_Å3": {"Cs": 30.1, "K": 17.9, "Pu": 13.9, "O": 14.6}}, "structure": {"cell": {"a": 8.933, "c": 8.901}, "sites": [["Cs", "8f", 0.25, 0.25, 0.25], ["K", "2a", 0, 0, 0], ["Pu", "2b", 0, 0, 0.5], ["Pu", "4c", 0, 0.5, 0], ["O", "4d", 0, 0.5, 0.25], ["O", "4e", 0, 0, 0.2931], ["O", "8h", 0.0024, 0.2966, 0], ["O", "8h", 0.2608, 0.5, 0]], "relaxed_in": "r²SCAN+U (U = 1 eV on Pu)", "starting_structure": "a calculated one from the Alexandria database"}, "ground_state": {"method": "r²SCAN+U", "program": "our DFT code", "energy_above_hull_meV_per_atom": 2, "magnetic_order": "ferromagnetic"}, "notes_on_the_results": {"notes": ["The remaining notes are on the crystal's structure and ground state.", "The crystal's structure is within 0.1 Å of space group I4/mmm.", "The crystal's relaxation began in space group Im-3m with 20 atoms in the primitive cell, and didn't keep that symmetry.", "The ground state's moments on plutonium are the spins alone, without the orbital moments that spin–orbit coupling brings. The real moments on plutonium, and their order, may be quite different, or they may vanish."]}, "run_times": {"this_property": ["Our DFT code, r²SCAN+U single point with Bader charges (20 atoms, 216 k-points, spin-polarised): 52 s on 16 vCPUs (Intel Xeon)."]}}